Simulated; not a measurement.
{"formula": "W3Si", "space_group": "Pm-3n", "property": "optical response and colour of a metal", "method": {"name": "r²SCAN", "program": "dft", "known_error": "In our tests on 21 metals, its reflectance near 633 nm missed the measured one by 4 percentage points in the median, but by 19 to 28 in copper, TiN and AuAl₂, and in an earlier test by 38 in VN."}, "notes": ["The spectrum is that of independent particles, without local fields or spin–orbit coupling. The free electrons' damping isn't calculated, but taken as 0.1 eV. The transitions between bands are smeared by 0.1 eV, and their lifetimes, which would smooth peaks and dips, are left out.", "A reflectance is a flat surface's at normal incidence, and the colour is that of its mirror reflection in daylight. They and ε are means over polarisations. The film is free-standing and has that mean ε, and the sunlight is AM1.5G. The sphere is far smaller than the wavelength, and a value for a range is a mean over photon energy.", "The lowest plasmon is taken as the first energy at which ε₁ rises through zero with an ε₂ under 2, or under 5 if that zero is sharp. The strongest peak of energy loss can lie far higher. Over 8 eV ε₁ often grazes zero, so the plasmon can be many eV wide, and another zero could have counted. Its energy hasn't been tested against measurement."], "caution": "The crystal's structure or ground state is in some doubt; see the notes after the results.", "values": {"unscreened_plasma_energy_of_free_electrons_eV": 6.03, "lowest_plasmon_eV": 23.77, "interband_onset_eV": null, "reflectance_percent": {"450 nm": 58, "550 nm": 56, "633 nm": 52, "650 nm": 51}, "permittivity_at_633_nm": {"ε1": 15, "ε2": 24}, "interband_ε2": {"0.5 eV": 68, "0.75 eV": 35, "1 eV": 31, "1.25 eV": 28, "1.5 eV": 17, "2 eV": 24, "3 eV": 24, "5 eV": 15}, "colour_CIELAB": {"L*": 79, "a*": -3, "b*": -2, "C*": 4}, "sunlight_absorbed_by_an_opaque_piece_percent": 40, "daylight_through_a_10_nm_film_percent": 14, "absorption_of_a_small_sphere_in_water_um2_per_um3": {"400 to 700 nm": 8.2, "700 to 1350 nm": 5.6}, "mean_interband_ε2_from_800_to_2500_nm": 32}, "structure": {"cell": {"a": 4.914}, "sites": [["W", "6c", 0.25, 0, 0.5], ["Si", "2a", 0, 0, 0]], "relaxed_in": "r²SCAN", "starting_structure": "a calculated one from the Alexandria database"}, "ground_state": {"method": "r²SCAN", "program": "dft", "energy_above_hull_meV_per_atom": 64, "magnetic_order": "none"}, "notes_on_the_results": {"notes": ["The mean ε₁ first rises through zero at 1.50 eV, but with an ε₂ of 18 that is too damped to count as a plasmon. The lowest zero that is sharp, or has little loss, is the plasmon at 23.77 eV.", "Up to 8 eV, the mean ε₂ of the transitions between bands has a local peak of 32 at 2.5 eV. It is already over 1 at 0.3 eV, the lowest energy that is looked at, so no onset is given. A clear window, in which it stays under 1 just above the plasmon, is looked for only where the plasmon lies under 5 eV.", "Between 0.5 and 5 eV, a small sphere of it in water absorbs with its most prominent peak at 1.55 eV, where its cross-section for each volume is 9.0 μm² per μm³ and ε is 2.1 + 17i. By 5 eV that cross-section has risen further, to 36. The sphere's plasmon needs ε₁ near −3.5 and a small ε₂.", "The remaining notes are on the crystal's structure and ground state.", "Learned potentials relaxed some other structures of this formula and put them higher, and DFT didn't calculate them, so one may still be lower."]}, "run_times": {"this_property": ["r²SCAN single point with independent-particle optics (8 atoms, 500 k-points, 67 empty bands): 3.2 min on 4 vCPUs (AMD EPYC)."]}}